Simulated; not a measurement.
{"formula": "LaYIr4", "space_group": "F-43m", "property": "electric field gradients and quadrupole couplings", "method": {"name": "r²SCAN", "program": "dft", "known_error": "These runs use's own PAW data, which differ from the ground state's."}, "notes": ["The gradients are for atoms at rest. Vzz is the tensor's principal value of largest size. A coupling is the size of eQVzz/h, for the isotope's tabulated quadrupole moment Q (Stone, IAEA, INDC(NDS)-0833, 2021).", "Spin–orbit coupling is left out, which can move the gradients at and beside Ir. In our tests it moved some heavy elements' by next to nothing, and Bi's in Bi₂Se₃ by over half."], "caution": "The crystal's structure or ground state is in some doubt; see the notes after the results.", "values": {"sites": {"La": {"Vzz_1e21_V_per_m2": 0.0}, "Y": {"Vzz_1e21_V_per_m2": 0.0}, "Ir": {"Vzz_1e21_V_per_m2": -23.4, "asymmetry": 0.0, "Vzz_axis": "along ⟨111⟩", "isotope": "191Ir", "quadrupole_coupling_size_MHz": 463, "highest_NQR_line_MHz": 231}}}, "structure": {"cell": {"a": 7.626}, "sites": [["La", "4a", 0, 0, 0], ["Y", "4c", 0.25, 0.25, 0.25], ["Ir", "16e", 0.6247, 0.6247, 0.6247]], "relaxed_in": "r²SCAN", "starting_structure": "a calculated one from the Alexandria database"}, "ground_state": {"method": "r²SCAN", "program": "dft", "energy_above_hull_meV_per_atom": 28, "magnetic_order": "none"}, "notes_on_the_results": {"notes": ["Among the atoms of Ir, Vzz lies along 4 different directions.", "By Löwdin's projections in the DFT code, Ir's d orbitals hold 7.99 electrons, and dxy + dx²−y² − (dxz + dyz)/2 − dz² is +0.26, with z along the axis of Vzz. These counts move charge from anions to cations, so they compare only between sites with like neighbours, and to about 0.03 electron. A positive imbalance makes Vzz more positive, but uneven p orbitals, which aren't counted, often outweigh it.", "The gradient at Ir is less sure than the known error says.", "The remaining notes are on the crystal's structure and ground state.", "Spin–orbit coupling takes the ground state's density of states at the Fermi level from 0.40 to 0.68 per eV per atom. So large a change may come from a sharp peak, and is then unreliable."]}, "run_times": {"this_property": ["r²SCAN single point with electric field gradients (6 atoms, 15×15×15 k-mesh): 52 s on 4 vCPUs (Intel Xeon).", "r²SCAN single point with electric field gradients on a coarser k-mesh as a check (6 atoms, 12×12×12 k-mesh): 25 s on 4 vCPUs (Intel Xeon).", "r²SCAN single point (6 atoms, 9×9×9 k-mesh): 12 s on 4 vCPUs (AMD EPYC).", "Together these used 5.9 vCPU-minutes."]}}